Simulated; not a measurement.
{"formula": "C16H10Se4", "space_group": "P2_1/c", "property": "refractive index and optical absorption", "method": {"name": "r²SCAN+rVV10 by independent particles, moved to HSE06's gap, without excitons, local fields, phonons or spin–orbit coupling", "program": "dft", "known_error": "In our tests on three crystals of molecules or rare-gas atoms the refractive index was 6 to 9% too high, partly because their relaxed cells are denser than the measured ones."}, "notes": ["Local fields, which are strong in a molecule or a molecular ion, would lower the index most along its bonds, and can halve the birefringence.", "The onsets rest on HSE06's gap, which is too narrow in such crystals, and leave out excitons, which lower a real edge and so take back much of that error, or reverse it. In our two tests, that gap lay 0.3 and 0.4 eV above the measured edge of absorption."], "caution": "The crystal's structure or ground state is in some doubt; see the notes after the results.", "values": {"refractive_index_at_long_wavelengths": 2.19, "electronic_permittivity": 4.79, "refractive_index_at_589_nm": 2.38, "refractive_index_at_589_nm_by_polarisation": {"at 26° from c": 2.0, "along b": 2.32, "at 24° from a": 2.77}, "birefringence_at_long_wavelengths": 0.523, "birefringence_at_589_nm": 0.773, "abbe_number": null, "onset_of_direct_absorption_at_1_per_μm_eV": 1.9, "onset_above_band_gap_eV": 0.15, "onset_of_direct_absorption_at_10_per_μm_eV": 2.4, "direct_absorption_at_589_nm_per_μm": 2.4, "efficiency_of_an_ideal_solar_cell_0.5_μm_thick_by_direct_absorption_percent": 20.9}, "structure": {"cell": {"a": 9.599, "b": 12.983, "c": 5.731, "beta": 92.1}, "sites": [["C", "4e", 0.0242, 0.1193, 0.4322], ["C", "4e", 0.0818, 0.1589, 0.6393], ["C", "4e", 0.1081, 0.0695, 0.2763], ["C", "4e", 0.2241, 0.1492, 0.6895], ["C", "4e", 0.251, 0.0571, 0.3265], ["C", "4e", 0.3083, 0.098, 0.5351], ["C", "4e", 0.3373, 0.4994, 0.6646], ["C", "4e", 0.4617, 0.0294, 0.0819], ["H", "4e", 0.0166, 0.1974, 0.7623], ["H", "4e", 0.0636, 0.04, 0.1132], ["H", "4e", 0.0868, 0.6263, 0.1085], ["H", "4e", 0.2692, 0.1806, 0.8505], ["H", "4e", 0.4182, 0.0873, 0.5794], ["Se", "4e", 0.2646, 0.6304, 0.5684], ["Se", "4e", 0.45, 0.6562, 0.3149]], "relaxed_in": "r²SCAN+rVV10", "starting_structure": "a measured one from the Crystallography Open Database"}, "ground_state": {"method": "r²SCAN+rVV10", "program": "dft", "energy_above_hull_meV_per_atom": 230, "magnetic_order": "none"}, "notes_on_the_results": {"notes": ["Every transition is moved up by 0.72 eV, which makes the least direct gap 1.85 eV, as in HSE06. The band gap in HSE06 is 1.75 eV, and without phonons nothing is absorbed between the two.", "The transition across r²SCAN+rVV10's least direct gap, at Γ, is forbidden or nearly so: its Kane energy 2|p|²/m is under 0.01 eV. The first transition at that point whose mean Kane energy is 1 eV or more lies 2.38 eV higher.", "The polarisations' onsets lie close together: their spread, from where one reaches 1 per μm to where all do, is 0.05 eV.", "Up to 9 eV, the mean ε₂, smoothed by 0.1 eV, has 5 peaks, of which the lowest in energy and the most prominent are 0.79 at 2.0 eV, 4.3 at 2.5 eV, 4.6 at 4.5 eV and 5.1 at 6.3 eV.", "Light of 589 nm lies above the direct gap, so the index there is the real part of a complex one, which we haven't tested and which can change fast with the wavelength. The mean index doesn't rise from 656 nm to 486, where it is 2.55 and 2.26, so it has no Abbe number.", "Sunlight (AM1.5G) offers 20.9 mA/cm² above the band gap of 1.75 eV, of which a film 500 nm thick on a mirror, with no reflection at its front, absorbs 15.7 by direct transitions. With only the radiative loss of a perfect absorber with that gap, a film's efficiency would be 20.9%.", "The remaining notes are on the crystal's structure and ground state.", "Its volume ends 6% smaller than in the measured structure from which it began. The calculation leaves out thermal and zero-point expansion.", "In our tests on crystals of molecules, so narrow a gap in r²SCAN+rVV10 was typically 25 to 40% narrower than HSE06's, which may itself be too narrow."]}, "run_times": {"this_property": ["HSE06 single point with band energies (60 atoms, 20 k-points, bands at 7 k-points): 45 s on 32 vCPUs (Intel Xeon).", "r²SCAN+rVV10 single point with independent-particle optics (60 atoms, 36 k-points, 18-point k-mesh for the optics, 299 bands, k·p interpolation between the k-points): 86 s on 16 vCPUs (Intel Xeon).", "r²SCAN+rVV10 single point with independent-particle optics (60 atoms, 36 k-points, 1 k-point for the optics, 74 empty bands): 25 s on 16 vCPUs (AMD EPYC).", "Together these used 54 vCPU-minutes."]}}